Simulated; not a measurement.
{"material": "IrTe₂ on 3C-SiC(110)", "family": "contacts to silicon carbide", "design": {"semiconductor": "3C-SiC", "face": "(110)", "contact": "IrTe2"}, "name": "IrTe₂ on 3C-SiC(110)", "semiconductor": "3C-SiC", "semiconductor_face": "(110)", "contact": "IrTe2", "contact_structure": "relaxed from COD 9009106", "contact_space_group": "P-3m1", "spin": "none, so any magnetic order is left out", "terminating_element": null, "segregated_element": null, "method": "Periodic cells of alternating semiconductor and contact, each with two interfaces and its own orientation of the contact, which takes the strain. The learned potential PET-MAD chose each cell's endings and arrangement. Our DFT code then relaxed all but the semiconductor's middle in r²SCAN (PAW, 480 eV). A barrier joins r²SCAN's Fermi level to the bulk's HSE06 band edges through the electrostatic potential in that middle, with spin–orbit coupling in the valence edge. It and the interface energy are means of the cell's two interfaces. The interface energy is against the bulk semiconductor and the strained contact, whose strain energy is the learned potential's, at the chemical potentials given, which are in the middle of any range that is left free, and against the pure element for any added atoms. That with no reservoir has each cell at the potentials that favour it least, of those that the two crystals allow. A relaxation has settled once its forces are under 0.12 eV/Å and the next step promises under 0.03 eV, or once they are under 0.35 eV/Å and two steps have gained under 0.03 eV.", "check_against_measurements": {"summary": "This method failed its comparison with measurements on such contacts. Against 8 published barriers of cleanly laid or reacted contacts on bare 6H-SiC, it was 0.39 eV off (root mean square), and 0.18 eV too high on average. Seven more, on oxygen-covered 3C-SiC, were 0.71 eV too low. Over all 15, the difference between two contacts was 0.51 eV off, which is worse than the 0.41 eV of predicting none, and had the right sign in only 12 of 23 pairs that differ by 0.2 eV or more. Most compounds, and interface energies, are unchecked. The calculated gaps are 0.11 to 0.14 eV under the measured ones in Hara's thesis (Kyoto University). So these values are this method's, and aren't known to be a real contact's.", "properties": {}}, "notes": ["with one cell, the barrier is that of the arrangement found, and another search could give a different one", "every interface is clean and at 0 K; the search lets the outer 3 to 4 Å of each crystal mix, which for a reactive metal can take up most or all of the contact, as that may be only 11 Å thick", "the search is short and can miss the lowest arrangement, and the barriers have no image lowering or band bending", "the k-mesh is shifted to leave out the zone's centre, so states at a band's very edge aren't sampled; a negative barrier means that the Fermi level lies in the band, and its size is rough", "VASP supplied the band edges' small steps from the k-mesh to the true extrema, and the spin–orbit shift"], "electron_barrier_eV": 0.71, "hole_barrier_eV": 1.51, "hse06_band_gap_eV": 2.22, "interface_energy_J_per_m2": 1.99, "interface_energy_with_no_reservoir_J_per_m2": 2.48, "values_are": "means over the cells", "cells_without_a_result": 0, "barrier_standard_error_eV": 0.48, "barrier_standard_error_is": "from the difference between a cell's two interfaces", "chemical_potentials_against_the_elements_eV": {"Si": -0.36, "C": -0.36, "Ir": -0.46, "Te": -0.23}, "cells": [{"contact_face": "(10-10)", "contact_strains_percent": [-3.9, -4.7], "area_angstrom2": 40.2, "formula": "C43Ir11Si46Te16", "electron_barrier_eV": 0.71, "hole_barrier_eV": 1.51, "interface_energy_J_per_m2": 1.99, "rough_electron_barriers_at_the_semiconductors_upper_and_lower_faces_from_the_field_in_its_middle_eV": [0.23, 1.18], "k_mesh": [6, 4, 1], "largest_force_eV_per_angstrom": 0.135, "relaxation_settled": true, "thickest_mixed_layer_angstrom": 0.0, "contact_atoms": 27, "contact_atoms_over_3.6_angstrom_from_the_semiconductors": 16, "structure_from_the_learned_potential": {"lattice_angstrom": [[3.079, 4.354, 0.0], [-6.157, 4.354, 0.0], [-0.279, -1.919, 38.908]], "species": ["Te", "Te", "Te", "Te", "Ir", "Ir", "Ir", "Si", "Si", "C", "C", "Si", "Si", "C", "C", "Si", "Si", "C", "C", "Si", "Si", "C", "Si", "C", "Si", "C", "Si", "C", "Si", "C", "Si", "C", "Si", "C", "Si", "C", "Si", "C", "Si", "C", "Si", "C", "Si", "C", "Si", "C", "Si", "C", "Si", "C", "Si", "C", "Si", "C", "Si", "C", "Si", "C", "Si", "C", "Si", "C", "Si", "C", "Si", "C", "Si", "C", "Si", "C", "Si", "C", "Si", "C", "Si", "C", "Si", "C", "Si", "Si", "Si", "C", "C", "C", "C", "Si", "C", "Si", "Si", "C", "C", "Si", "Si", "Si", "C", "Si", "Ir", "Ir", "Te", "Te", "Te", "Te", "Ir", "Ir", "Te", "Te", "Te", "Te", "Ir", "Ir", "Te", "Te", "Te", "Te", "Ir", "Ir"], "cartesian_positions_angstrom": [[-4.817, 5.976, -15.179], [-1.901, 3.554, -15.017], [-1.847, 6.978, -14.383], [1.409, 4.576, -14.313], [-0.8, 4.93, -13.061], [-5.658, 4.771, -12.934], [-3.022, 3.282, -12.46], [-1.23, 2.034, -11.657], [1.441, 2.22, -11.587], [0.002, 3.435, -11.578], [-3.117, 7.563, -11.524], [-1.637, 6.44, -11.417], [-3.097, 4.32, -10.159], [-1.508, 1.09, -10.024], [-4.638, 5.452, -10.018], [0.005, 4.395, -10.013], [-3.08, 8.678, -10.012], [-1.561, 5.418, -9.902], [-3.089, 3.261, -8.527], [-1.529, 2.196, -8.506], [1.542, 2.172, -8.474], [0.013, 3.277, -8.474], [-1.554, 6.532, -8.432], [-3.082, 7.617, -8.444], [-3.08, 4.35, -6.962], [-1.54, 1.104, -6.942], [0.006, 4.356, -6.934], [-4.618, 5.439, -6.928], [-0.006, 0.006, -6.928], [-1.539, 5.437, -6.906], [-1.541, 6.531, -5.385], [-3.081, 3.267, -5.4], [-4.616, 6.528, -5.392], [-3.081, 7.621, -5.382], [-1.54, 2.181, -5.398], [0.004, 3.266, -5.387], [-3.079, 4.354, -3.848], [-1.539, 5.442, -3.848], [-6.157, 4.354, -3.848], [-4.618, 5.442, -3.848], [0.0, 4.354, -3.848], [-1.539, 1.088, -3.848], [-1.539, 6.531, -2.309], [-3.079, 3.265, -2.309], [-4.618, 6.531, -2.309], [-3.079, 7.619, -2.309], [-1.539, 2.177, -2.309], [0.0, 3.265, -2.309], [-3.079, 4.354, -0.77], [-1.539, 5.442, -0.77], [-6.157, 4.354, -0.77], [-4.618, 5.442, -0.77], [0.0, 4.354, -0.77], [-1.539, 1.088, -0.77], [-1.539, 6.531, 0.77], [-3.079, 3.265, 0.77], [-4.618, 6.531, 0.77], [-3.079, 7.619, 0.77], [-1.539, 2.177, 0.77], [0.0, 3.265, 0.77], [-3.079, 4.354, 2.309], [-1.539, 5.442, 2.309], [-6.157, 4.354, 2.309], [-4.618, 5.442, 2.309], [0.0, 4.354, 2.309], [-1.539, 1.088, 2.309], [-1.539, 6.531, 3.848], [-3.079, 3.265, 3.848], [-4.618, 6.531, 3.848], [-3.079, 7.619, 3.848], [-1.539, 2.177, 3.848], [0.0, 3.265, 3.848], [-3.07, 4.36, 5.379], [-1.533, 5.448, 5.388], [-6.16, 4.354, 5.39], [-4.618, 5.438, 5.398], [-0.002, 4.346, 5.391], [-1.543, 1.082, 5.391], [-1.516, 6.546, 6.92], [-1.542, 2.166, 6.929], [1.521, 2.167, 6.941], [-3.066, 3.286, 6.923], [-0.008, 3.248, 6.932], [-3.078, 7.6, 6.942], [-1.504, 5.472, 8.441], [-3.053, 4.41, 8.441], [1.523, 5.4, 8.464], [3.046, 4.331, 8.481], [-0.016, 4.296, 8.505], [-4.634, 5.436, 8.522], [-2.981, 3.371, 9.948], [1.538, 2.287, 9.995], [-1.61, 2.092, 10.029], [-1.242, 6.412, 10.062], [-0.043, 3.222, 10.08], [-2.444, 4.503, 11.375], [-0.05, 4.894, 11.513], [-2.99, 6.768, 11.55], [2.425, 4.767, 12.703], [-3.67, 2.737, 12.978], [-0.647, 3.798, 14.088], [-3.731, 6.0, 14.114], [-1.333, 6.085, 15.295], [1.735, 3.924, 15.188], [-2.041, 1.788, 16.471], [-5.166, 3.987, 16.462], [-2.063, 5.07, 17.603], [1.005, 2.883, 17.534], [-2.836, 7.31, 18.816], [0.295, 5.078, 18.832], [-3.558, 2.952, 20.05], [-0.495, 0.774, 20.157], [-3.562, 6.197, 21.096], [-0.506, 3.988, 21.124], [1.8, 3.972, 22.452], [-1.245, 6.218, 22.339]]}, "structure_relaxed_in_r2scan": {"lattice_angstrom": [[3.079, 4.354, 0.0], [-6.157, 4.354, 0.0], [-0.401, -2.024, 38.879]], "species": ["Te", "Te", "Te", "Te", "Ir", "Ir", "Ir", "Si", "Si", "C", "C", "Si", "Si", "C", "C", "Si", "Si", "C", "C", "Si", "Si", "C", "Si", "C", "Si", "C", "Si", "C", "Si", "C", "Si", "C", "Si", "C", "Si", "C", "Si", "C", "Si", "C", "Si", "C", "Si", "C", "Si", "C", "Si", "C", "Si", "C", "Si", "C", "Si", "C", "Si", "C", "Si", "C", "Si", "C", "Si", "C", "Si", "C", "Si", "C", "Si", "C", "Si", "C", "Si", "C", "Si", "C", "Si", "C", "Si", "C", "Si", "Si", "Si", "C", "C", "C", "C", "Si", "C", "Si", "Si", "C", "C", "Si", "Si", "Si", "C", "Si", "Ir", "Ir", "Te", "Te", "Te", "Te", "Ir", "Ir", "Te", "Te", "Te", "Te", "Ir", "Ir", "Te", "Te", "Te", "Te", "Ir", "Ir"], "cartesian_positions_angstrom": [[-4.757, 5.996, -15.134], [-1.864, 3.581, -15.086], [-1.789, 7.005, -14.396], [1.416, 4.589, -14.366], [-0.803, 4.929, -13.101], [-5.689, 4.753, -12.925], [-2.956, 3.252, -12.476], [-1.202, 1.994, -11.637], [1.411, 2.233, -11.576], [-0.027, 3.446, -11.549], [-3.123, 7.549, -11.53], [-1.617, 6.432, -11.442], [-3.091, 4.319, -10.136], [-1.511, 1.083, -10.011], [-4.64, 5.433, -10.027], [-0.003, 4.401, -9.99], [-3.09, 8.664, -10.003], [-1.563, 5.427, -9.909], [-3.089, 3.26, -8.521], [-1.531, 2.194, -8.493], [1.539, 2.173, -8.47], [0.011, 3.276, -8.465], [-1.554, 6.532, -8.426], [-3.084, 7.612, -8.442], [-3.08, 4.352, -6.956], [-1.54, 1.102, -6.937], [0.005, 4.358, -6.926], [-4.62, 5.437, -6.93], [-0.008, 0.005, -6.924], [-1.54, 5.438, -6.905], [-1.542, 6.531, -5.383], [-3.081, 3.266, -5.398], [-4.617, 6.53, -5.391], [-3.082, 7.621, -5.382], [-1.54, 2.181, -5.395], [0.003, 3.266, -5.385], [-3.079, 4.354, -3.848], [-1.539, 5.442, -3.848], [-6.157, 4.354, -3.848], [-4.618, 5.442, -3.848], [0.0, 4.354, -3.848], [-1.539, 1.088, -3.848], [-1.539, 6.531, -2.309], [-3.079, 3.265, -2.309], [-4.618, 6.531, -2.309], [-3.079, 7.619, -2.309], [-1.539, 2.177, -2.309], [0.0, 3.265, -2.309], [-3.079, 4.354, -0.77], [-1.539, 5.442, -0.77], [-6.157, 4.354, -0.77], [-4.618, 5.442, -0.77], [0.0, 4.354, -0.77], [-1.539, 1.088, -0.77], [-1.539, 6.531, 0.77], [-3.079, 3.265, 0.77], [-4.618, 6.531, 0.77], [-3.079, 7.619, 0.77], [-1.539, 2.177, 0.77], [0.0, 3.265, 0.77], [-3.079, 4.354, 2.309], [-1.539, 5.442, 2.309], [-6.157, 4.354, 2.309], [-4.618, 5.442, 2.309], [0.0, 4.354, 2.309], [-1.539, 1.088, 2.309], [-1.539, 6.531, 3.848], [-3.079, 3.265, 3.848], [-4.618, 6.531, 3.848], [-3.079, 7.619, 3.848], [-1.539, 2.177, 3.848], [0.0, 3.265, 3.848], [-3.063, 4.361, 5.378], [-1.529, 5.453, 5.386], [-6.158, 4.354, 5.391], [-4.614, 5.438, 5.4], [-0.001, 4.349, 5.391], [-1.54, 1.083, 5.394], [-1.502, 6.55, 6.918], [-1.534, 2.169, 6.931], [1.524, 2.173, 6.936], [-3.055, 3.294, 6.92], [-0.002, 3.253, 6.935], [-3.072, 7.601, 6.952], [-1.484, 5.49, 8.435], [-3.033, 4.429, 8.431], [1.534, 5.397, 8.477], [3.072, 4.36, 8.462], [-0.016, 4.302, 8.512], [-4.625, 5.448, 8.522], [-2.981, 3.406, 9.935], [1.511, 2.272, 10.019], [-1.638, 2.098, 10.035], [-1.223, 6.429, 10.063], [-0.053, 3.226, 10.086], [-2.466, 4.548, 11.347], [-0.055, 4.927, 11.534], [-3.006, 6.839, 11.519], [2.412, 4.8, 12.729], [-3.662, 2.768, 13.01], [-0.655, 3.793, 14.01], [-3.734, 6.013, 14.056], [-1.393, 6.036, 15.274], [1.694, 3.873, 15.176], [-2.114, 1.734, 16.487], [-5.2, 3.937, 16.463], [-2.119, 4.998, 17.566], [0.959, 2.845, 17.51], [-2.881, 7.235, 18.783], [0.223, 5.018, 18.813], [-3.621, 2.895, 20.044], [-0.553, 0.692, 20.106], [-3.649, 6.099, 21.017], [-0.562, 3.924, 21.076], [1.752, 3.878, 22.416], [-1.354, 6.135, 22.291]]}}], "notes_on_the_results": {"notes": ["the search could add or remove atoms at the chemical potentials given, as if from a reservoir, and the interface energy includes what that gained; had the two crystals been their only source, with pure elements left over, the same cells would give 2.48 J/m², or less if those elements reacted in turn"]}, "run_times": ["structure search with the learned potential PET-MAD (116 atoms): 434 s on 16 vCPUs (AMD EPYC).", "r²SCAN relaxation in our DFT code (116 atoms): 191 s on 16 vCPUs (Intel Xeon).", "r²SCAN single point in our DFT code (116 atoms): 492 s on 16 vCPUs (Intel Xeon)."]}